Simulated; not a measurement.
{"material": "amorphous SiO₂/largely crystalline HfO₂ with an oxide layer of 75% Ho and 25% Nb", "family": "dipole layers between amorphous silica and largely crystalline hafnia", "design": {"dopant": "Nb", "codopant": "Ho", "share": 75}, "added_cations_1e14_per_cm2": {"Ho": 5.44, "Nb": 1.81}, "method": "Learned potentials made this structure. NEP89 quenched the two films, and PET-MAD relaxed them, and then, with every mass set to 25 u, melted the middle of the stack at 5000 K, held it at 3200 K for 4.5 ps, cooled it to 1400 K in 9 ps and then to 100 K, and relaxed it. r²SCAN in our DFT code at 500 eV (PAW, Γ point, dipole correction) then relaxed it for up to 12 steps, towards 0.12 eV/Å. Atoms tagged 0 stayed where the potentials put them, and those tagged 2 moved as one body. The undoped stacks' and crystalline oxides' values were calculated beforehand in our DFT code, with the same PAW files. A threshold shift is the vacuum step of a blank, which is the same stack with a layer of HfO₂, less this stack's. The learned potential is poor for open 4f shells, so it melted Y in place of Ho, and only the DFT relaxation tells the two apart. There Ho is trivalent, with its 4f electrons held in the core, so their levels are left out of the gap.", "check_against_measurements": "This method missed its check: for six elements, differences between mean shifts were 0.32 V off, where 0.25 was allowed and predicting no change gives 0.44. That supports a large change's direction, and not its size. The other quantities are unchecked. No measured shift was compared for Ho. No measured shift was compared for Nb.", "limits": "There is no silicon channel, gate metal or fixed charge, and the layer was put at the interface by hand. The potentials have no explicit long-range electrostatics. PET-MAD's energies favour large dipoles more than r²SCAN's do, so it probably exaggerates differences between layers. The slab's free faces can set its gap. The melt's height is fixed by an assumed volume for each oxide, which the added thickness mostly repeats.", "note": "This is one small glass. Its step scatters from glass to glass by 0.6 to 1.2 V, depending on the layer, so only the mean of many is a prediction. A state's shares are as our DFT code divides it among the atoms, and another division would give other shares.", "caution": "Some of these results are doubtful; see the notes after them.", "zero_of_the_shifts": "The blank only adds HfO₂ to HfO₂, which should shift nothing, yet its vacuum step lies 0.26 ± 0.05 V from that of the stack with no layer, for an unknown cause. So the zero of these shifts is unsure by about that much, and those from the blank were mostly more negative than the measured ones.", "threshold_shift_of_all_cells_V": {"mean": -0.393, "standard_error": 0.077, "cells": 127, "mean_from_the_stack_with_no_layer": -0.137}, "r2SCAN": {"vacuum_step_hafnia_less_silica_eV": -1.092, "slab_gap_eV": 3.847, "highest_filled_state_shares": {"O": 0.96, "Si": 0.03, "Hf": 0.0, "Ho": 0.01, "Nb": 0.0}, "lowest_empty_state_shares": {"O": 0.34, "Si": 0.0, "Hf": 0.06, "Ho": 0.02, "Nb": 0.59}, "threshold_shift_V": -0.737, "largest_force_left_eV_per_angstrom": 0.119, "dopants": {"Ho": {"effective_coordination_number": 4.93, "oxygen_bond_angstrom": 2.225, "share_of_its_oxygens_on_Si": 0.5, "share_of_its_oxygens_on_Hf": 0.38}, "Nb": {"effective_coordination_number": 4.39, "oxygen_bond_angstrom": 1.898, "share_of_its_oxygens_on_Si": 0.2, "share_of_its_oxygens_on_Hf": 0.4}}, "Si_O_Si_bridges": 42, "oxygens_on_one_Si": 12, "O_O_bonds": 0}, "structure_from_the_learned_potentials": {"cell_angstrom": [10.5, 10.5, 29.0], "elements": "O O Si O O Si O O O O Si Si O Si O O Si Si Si O Si O O O Si Si O O O O Si Si O O O O Si O O O O O Si O Si Si O Si O O O O Si O O O O O O O O Si O Si Si Si O O Si O O O O O Hf O O O O O O Hf Hf Hf Hf O Hf Hf O O O O O O O Hf O Hf O O O O O O Hf O Hf Hf O O Hf O Hf O O O O O Hf Hf Hf O O Hf O O O Hf O O O Hf Hf O O Hf O O O O Hf Hf O O O Ho O O O O O O Ho Nb Ho O O Nb O O Ho Ho O Ho O O", "tags": "1001110011011110011100101001010001101000000101000011000101100111111101012112212121111221111122222121122112221122212211111111222211122122121122221111111111111111111111", "positions_angstrom": [[7.098, 10.366, 13.732], [4.109, 6.675, 7.235], [1.584, 4.051, 7.758], [0.959, 4.24, 14.222], [6.9, 5.522, 11.24], [1.29, 4.256, 10.889], [2.352, 7.379, 5.482], [8.678, 5.124, 7.375], [3.509, 1.864, 9.966], [8.691, 3.48, 9.449], [1.629, 8.667, 6.202], [7.512, 4.738, 12.535], [1.784, 9.516, 15.729], [1.343, 9.574, 9.002], [4.556, 0.23, 14.175], [1.655, 8.47, 7.828], [7.398, 9.168, 8.291], [3.362, 1.141, 13.373], [9.166, 10.07, 10.608], [2.582, 3.693, 11.646], [3.836, 0.393, 6.06], [2.869, 3.189, 7.29], [3.243, 6.322, 12.812], [0.127, 3.354, 7.594], [1.699, 6.669, 12.527], [7.943, 5.652, 6.011], [7.91, 9.407, 5.191], [1.479, 0.641, 8.48], [6.96, 10.434, 7.371], [0.006, 9.45, 9.875], [5.672, 6.67, 7.654], [6.789, 10.482, 5.75], [5.194, 10.15, 5.51], [2.866, 9.723, 9.742], [5.231, 10.015, 11.742], [5.534, 3.272, 6.416], [8.687, 10.08, 13.679], [0.074, 8.82, 5.714], [6.182, 8.06, 8.35], [6.534, 6.389, 6.323], [7.602, 4.289, 5.139], [2.514, 9.981, 5.808], [3.943, 3.288, 6.06], [6.356, 4.565, 13.695], [9.007, 8.393, 5.917], [5.653, 9.804, 13.259], [3.984, 0.674, 7.665], [2.973, 6.073, 6.229], [8.116, 2.613, 7.042], [3.692, 1.853, 5.306], [0.094, 3.229, 11.209], [1.691, 4.349, 9.336], [9.042, 3.619, 7.889], [3.614, 4.779, 5.406], [7.008, 1.477, 5.106], [4.642, 6.626, 10.455], [8.846, 6.849, 5.364], [0.942, 5.711, 11.461], [9.298, 8.978, 14.651], [8.65, 8.45, 7.515], [5.913, 5.393, 8.623], [3.054, 0.734, 8.968], [9.108, 1.177, 10.644], [9.091, 2.776, 10.849], [3.888, 2.918, 11.138], [5.605, 5.386, 10.237], [9.142, 9.519, 12.135], [5.016, 3.902, 10.592], [7.038, 2.917, 5.876], [7.876, 9.564, 9.767], [1.665, 5.462, 6.98], [4.294, 2.106, 12.472], [0.568, 6.016, 23.888], [6.813, 5.932, 19.842], [7.967, 4.224, 19.78], [8.208, 7.757, 21.879], [5.488, 0.762, 22.074], [3.19, 6.914, 15.505], [8.253, 2.506, 23.834], [3.621, 1.23, 18.083], [0.563, 2.516, 23.893], [3.996, 1.009, 16.132], [2.66, 7.715, 19.782], [2.68, 4.321, 19.718], [5.452, 5.918, 18.289], [0.561, 9.519, 23.894], [6.96, 4.257, 23.461], [5.436, 9.342, 18.597], [6.853, 9.427, 20.066], [10.264, 6.033, 16.315], [6.651, 4.095, 18.072], [9.343, 5.968, 20.191], [8.208, 4.255, 21.876], [8.253, 9.502, 23.84], [5.488, 4.262, 22.071], [1.71, 7.767, 23.465], [0.238, 0.764, 22.077], [2.722, 0.807, 19.843], [2.958, 7.773, 21.878], [6.272, 0.665, 18.347], [4.043, 6.056, 20.194], [8.208, 0.754, 21.881], [5.488, 7.765, 22.073], [9.166, 0.904, 18.259], [0.026, 5.971, 18.361], [0.236, 7.767, 22.078], [4.372, 2.512, 22.36], [6.959, 7.757, 23.464], [5.33, 8.243, 13.557], [9.078, 3.736, 15.268], [1.708, 0.767, 23.468], [8.258, 6.001, 23.834], [9.624, 2.511, 22.363], [6.808, 2.505, 20.024], [5.812, 2.51, 23.888], [3.004, 9.518, 23.839], [4.393, 9.564, 16.68], [9.338, 2.54, 20.253], [5.355, 2.541, 18.584], [8.011, 7.719, 19.75], [0.014, 2.628, 18.473], [4.102, 9.537, 20.159], [1.488, 7.654, 17.858], [7.912, 0.715, 19.798], [2.959, 4.265, 21.875], [3.009, 6.017, 23.829], [3.006, 2.52, 23.837], [9.626, 6.011, 22.362], [9.709, 0.838, 13.845], [4.115, 4.274, 18.325], [9.356, 9.525, 20.179], [9.622, 9.514, 22.366], [6.957, 0.757, 23.466], [4.005, 7.635, 18.238], [5.815, 6.01, 23.885], [4.376, 6.014, 22.357], [1.502, 6.104, 19.913], [0.238, 4.262, 22.077], [9.266, 4.259, 18.221], [5.41, 2.328, 16.358], [1.713, 4.264, 23.463], [4.371, 9.514, 22.364], [5.81, 9.51, 23.892], [2.959, 0.771, 21.882], [1.524, 2.389, 19.838], [0.793, 9.231, 13.678], [5.729, 5.721, 16.25], [1.288, 4.296, 18.209], [6.554, 7.76, 18.181], [2.194, 0.264, 12.783], [9.338, 7.706, 18.251], [2.779, 1.863, 14.75], [4.885, 6.26, 14.228], [2.849, 8.246, 16.597], [3.911, 8.338, 11.382], [8.691, 5.597, 13.248], [4.09, 2.505, 20.251], [10.094, 5.359, 14.62], [0.746, 1.612, 16.942], [0.725, 6.915, 13.817], [10.396, 9.59, 18.068], [0.37, 2.268, 14.944], [8.079, 3.284, 12.007], [6.925, 3.917, 15.814], [1.646, 9.668, 19.428], [1.764, 8.187, 11.924]]}, "structure_after_r2SCAN": {"cell_angstrom": [10.5, 10.5, 29.0], "elements": "O O Si O O Si O O O O Si Si O Si O O Si Si Si O Si O O O Si Si O O O O Si Si O O O O Si O O O O O Si O Si Si O Si O O O O Si O O O O O O O O Si O Si Si Si O O Si O O O O O Hf O O O O O O Hf Hf Hf Hf O Hf Hf O O O O O O O Hf O Hf O O O O O O Hf O Hf Hf O O Hf O Hf O O O O O Hf Hf Hf O O Hf O O O Hf O O O Hf Hf O O Hf O O O O Hf Hf O O O Ho O O O O O O Ho Nb Ho O O Nb O O Ho Ho O Ho O O", "tags": "1001110011011110011100101001010001101000000101000011000101100111111101012112212121111221111122222121122112221122212211111111222211122122121122221111111111111111111111", "positions_angstrom": [[7.201, 10.33, 13.723], [4.109, 6.675, 7.235], [1.584, 4.051, 7.758], [1.05, 4.197, 14.216], [6.971, 5.5, 11.218], [1.324, 4.212, 10.888], [2.352, 7.379, 5.482], [8.678, 5.124, 7.375], [3.583, 1.85, 9.953], [8.697, 3.464, 9.446], [1.629, 8.667, 6.202], [7.586, 4.72, 12.514], [1.898, 9.514, 15.575], [1.377, 9.564, 9.012], [4.674, 0.233, 14.154], [1.655, 8.47, 7.828], [7.398, 9.168, 8.291], [3.459, 1.093, 13.331], [9.194, 10.043, 10.592], [2.601, 3.615, 11.644], [3.836, 0.393, 6.06], [2.869, 3.189, 7.29], [3.331, 6.308, 12.803], [0.127, 3.354, 7.594], [1.785, 6.634, 12.516], [7.943, 5.652, 6.011], [7.91, 9.407, 5.191], [1.506, 0.638, 8.52], [6.96, 10.434, 7.371], [0.033, 9.427, 9.865], [5.672, 6.67, 7.654], [6.789, 10.482, 5.75], [5.194, 10.15, 5.51], [2.91, 9.697, 9.741], [5.33, 10.01, 11.715], [5.534, 3.272, 6.416], [8.79, 10.036, 13.658], [0.074, 8.82, 5.714], [6.182, 8.06, 8.35], [6.534, 6.389, 6.323], [7.602, 4.289, 5.139], [2.514, 9.981, 5.808], [3.943, 3.288, 6.06], [6.455, 4.589, 13.698], [9.007, 8.393, 5.917], [5.753, 9.796, 13.229], [3.984, 0.674, 7.665], [2.973, 6.073, 6.229], [8.116, 2.613, 7.042], [3.692, 1.853, 5.306], [0.113, 3.202, 11.193], [1.714, 4.336, 9.336], [9.042, 3.619, 7.889], [3.614, 4.779, 5.406], [7.008, 1.477, 5.106], [4.731, 6.672, 10.483], [8.846, 6.849, 5.364], [1.007, 5.662, 11.483], [9.404, 8.932, 14.616], [8.65, 8.45, 7.515], [5.913, 5.393, 8.623], [3.087, 0.716, 8.986], [9.143, 1.151, 10.627], [9.112, 2.747, 10.834], [3.94, 2.902, 11.132], [5.65, 5.402, 10.245], [9.196, 9.479, 12.107], [5.03, 3.934, 10.606], [7.038, 2.917, 5.876], [7.894, 9.554, 9.763], [1.665, 5.462, 6.98], [4.378, 2.089, 12.451], [0.59, 6.058, 23.831], [6.85, 5.969, 19.784], [8.011, 4.262, 19.726], [8.231, 7.799, 21.822], [5.51, 0.804, 22.017], [3.32, 6.919, 15.486], [8.275, 2.548, 23.776], [3.664, 1.293, 18.018], [0.585, 2.558, 23.836], [4.079, 1.048, 16.087], [2.705, 7.751, 19.724], [2.724, 4.361, 19.658], [5.507, 5.959, 18.225], [0.583, 9.561, 23.837], [6.983, 4.299, 23.404], [5.486, 9.371, 18.555], [6.893, 9.46, 20.025], [10.291, 6.021, 16.273], [6.7, 4.133, 18.024], [9.377, 6.002, 20.133], [8.231, 4.297, 21.818], [8.275, 9.544, 23.782], [5.51, 4.304, 22.014], [1.733, 7.809, 23.408], [0.26, 0.806, 22.02], [2.768, 0.849, 19.782], [2.981, 7.815, 21.821], [6.309, 0.703, 18.302], [4.076, 6.097, 20.137], [8.231, 0.796, 21.824], [5.51, 7.807, 22.016], [9.199, 0.936, 18.219], [0.065, 6.002, 18.305], [0.258, 7.809, 22.021], [4.395, 2.555, 22.303], [6.981, 7.8, 23.407], [5.384, 8.241, 13.521], [9.166, 3.696, 15.224], [1.731, 0.809, 23.411], [8.28, 6.043, 23.777], [9.646, 2.553, 22.305], [6.835, 2.551, 19.977], [5.834, 2.552, 23.831], [3.026, 9.56, 23.781], [4.436, 9.616, 16.663], [9.37, 2.583, 20.189], [5.395, 2.589, 18.532], [8.05, 7.753, 19.69], [0.053, 2.659, 18.414], [4.141, 9.583, 20.105], [1.54, 7.705, 17.787], [7.933, 0.761, 19.741], [2.982, 4.307, 21.818], [3.031, 6.059, 23.772], [3.028, 2.562, 23.78], [9.648, 6.053, 22.305], [9.834, 0.782, 13.798], [4.158, 4.324, 18.266], [9.397, 9.564, 20.115], [9.644, 9.556, 22.308], [6.98, 0.799, 23.408], [4.062, 7.677, 18.188], [5.838, 6.053, 23.828], [4.398, 6.056, 22.299], [1.543, 6.146, 19.852], [0.26, 4.304, 22.02], [9.303, 4.293, 18.157], [5.489, 2.381, 16.302], [1.736, 4.306, 23.406], [4.394, 9.556, 22.306], [5.833, 9.552, 23.834], [2.981, 0.813, 21.824], [1.555, 2.407, 19.774], [0.879, 9.202, 13.617], [5.824, 5.746, 16.201], [1.334, 4.326, 18.162], [6.617, 7.802, 18.12], [2.357, 0.156, 12.71], [9.396, 7.748, 18.209], [2.827, 1.821, 14.684], [4.982, 6.267, 14.2], [2.91, 8.272, 16.532], [3.967, 8.356, 11.407], [8.81, 5.551, 13.183], [4.123, 2.546, 20.192], [10.188, 5.327, 14.58], [0.79, 1.62, 16.899], [0.822, 6.893, 13.81], [10.432, 9.624, 18.082], [0.441, 2.236, 14.903], [8.1, 3.243, 11.996], [7.016, 3.946, 15.804], [1.685, 9.712, 19.381], [1.83, 8.137, 11.886]]}, "notes_on_the_results": {"known_limit": "Where our DFT code holds a lanthanide's 4f shell in the core, it uses pslibrary's PAW files with an added f projector. That projector was set by agreement with VASP, so a repeat in VASP isn't wholly independent. "}, "run_times": ["melt and quench of 2 cells with the learned potential PET-MAD, 64 runs (166 atoms): 2,017 to 4,886 s each on 4 vCPUs (AMD EPYC, Intel Xeon).", "r²SCAN relaxation in our DFT code, 128 runs (166 atoms): 128 to 1,450 s each on 16 vCPUs (AMD EPYC, Intel Xeon).", "HSE06 single point in our DFT code, 4 runs (166 atoms): 413 to 630 s each on 16 vCPUs (AMD EPYC)."]}